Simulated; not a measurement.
{"formula": "SrBi2SnO6", "space_group": "R3", "property": "piezoelectric response", "method": {"name": "r²SCAN, from the Berry phases and stresses of strained cells, the Born charges and the vibrations at Γ, at 0 K", "program": "dft", "known_error": "In our tests of r²SCAN on three crystals like wurtzite, d₃₃ was 2 to 20% from the measured one, and a soft crystal's coefficients, or those whose electrons' and atoms' parts largely cancel, can be much further off."}, "notes": ["The coefficients are the independent ones of one domain, in Voigt's notation, with x along a and y in the plane of a and b. e is for a held strain, and d for a free crystal. Both change sign in the inverted crystal.", "The values leave out spin–orbit coupling.", "The remaining notes are on the crystal's structure and ground state.", "With spin–orbit coupling a gap in r²SCAN is usually too narrow, so it needn't be nearer the real one than the gap without."], "structure": {"cell": {"a": 6.002, "c": 15.032}, "sites": [["Sr", "3a", 0, 0, 0], ["Bi", "3a", 0, 0, 0.2215], ["Bi", "3a", 0, 0, 0.7227], ["Sn", "3a", 0, 0, 0.5153], ["O", "9b", 0.0041, 0.4045, 0.7881], ["O", "9b", 0.0768, 0.6665, 0.281]], "relaxed_in": "r²SCAN", "starting_structure": "a calculated one from the Alexandria database"}, "values": {"largest_longitudinal_e_C_per_m2": null, "largest_longitudinal_d_pC_per_N": null, "largest_shear_d_pC_per_N": null, "size_of_hydrostatic_d_pC_per_N": null, "largest_longitudinal_g_mV_m_per_N": null, "largest_thickness_coupling_k2_percent": null, "largest_shear_thickness_coupling_k2_percent": null, "largest_clamped_film_e31f_C_per_m2": null, "largest_harvesting_figure_GPa": null, "e_C_per_m2": null, "d_pC_per_N": null}, "ground_state": {"method": "r²SCAN", "program": "dft", "energy_above_hull_meV_per_atom": 87, "magnetic_order": "none"}, "notes_on_the_results": {"notes": ["No reliable coefficients were found. With the atoms free, the lowest eigenvalue of the elastic constants, which counts a shear's constant twice, is −37.2 GPa, and still −30.8 GPa with the vibrations and strains stiffened by their likely error, so in this method the structure is mechanically unstable. The lowest eigenvalue belongs to a strain in the proportions ε₄ = −0.6, ε₅ = 0.1, ε₆ = 1, with x along a and y in the plane of a and b. What the strained cells gave in r²SCAN follows. Those numbers are for a cell that is held in this shape, and don't count as results. Elastic constants, with the atoms free and no field: C₁₁ = 118, C₁₂ = 123, C₁₃ = 37.4, C₃₃ = 84.6, C₄₄ = 20.3, C₁₄ = −5.3 and C₁₅ = −24.6 GPa. Piezoelectric stress coefficients, with x along a and y in the plane of a and b: e₁₁ = −2.24, e₁₄ = −1.91, e₁₅ = −1.93, e₂₂ = −2.58, e₃₁ = −2.81 and e₃₃ = −1.68 C/m².", "The remaining notes are on the crystal's structure and ground state.", "Without spin–orbit coupling, a wide gap in r²SCAN of an oxide of Bi is typically within about 10% of the measured edge of absorption."]}, "run_times": {"this_property": ["r²SCAN DFPT Γ-point phonons, permittivity and Born charges with their ground state (10 atoms, 4×4×4 k-mesh, further k-points of its own for the field's response): 18 s on 16 vCPUs (AMD EPYC).", "r²SCAN single point with Berry-phase polarisation, 5 runs (10 atoms, 4×4×4 k-mesh): 9 to 18 s each on 4 vCPUs (Intel Xeon), summing to 71 s.", "Together these used 9.5 vCPU-minutes."]}}